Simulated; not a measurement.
{"formula": "Ca3In4Ge2", "space_group": "P-62m", "property": "electric field gradients and quadrupole couplings", "method": {"name": "r²SCAN", "program": "dft", "known_error": "In our tests on 74 crystals, 83 quadrupole couplings of various elements lay typically 10% from the measured ones, and within 25% four times in five, though small ones can be far off."}, "notes": ["The gradients are for atoms at rest. Vzz is the tensor's principal value of largest size. A coupling is the size of eQVzz/h, for the isotope's tabulated quadrupole moment Q (Stone, IAEA, INDC(NDS)-0833, 2021). A site's number counts its element's sites in the structure's order.", "Spin–orbit coupling is left out, which can move the gradients at and beside In. In our tests it moved some heavy elements' by next to nothing, and Bi's in Bi₂Se₃ by over half."], "caution": "Some of these results are doubtful; see the notes after them.", "structure": {"cell": {"a": 7.617, "c": 4.527}, "sites": [["Ca", "3f", 0.4173, 0, 0], ["In", "1a", 0, 0, 0], ["In", "3g", 0.7365, 0, 0.5], ["Ge", "2d", "1/3", "2/3", 0.5]], "relaxed_in": "r²SCAN", "starting_structure": "a calculated one from the Alexandria database"}, "values": {"sites": {"Ca": {"Vzz_1e21_V_per_m2": 1.22, "asymmetry": 0.34, "isotope": "43Ca", "quadrupole_coupling_size_MHz": 1.2, "highest_NQR_line_MHz": 0.254}, "In1": {"Vzz_1e21_V_per_m2": 0.76, "asymmetry": 0.0, "Vzz_axis": "along c", "isotope": "115In", "quadrupole_coupling_size_MHz": 14.2, "highest_NQR_line_MHz": 2.36}, "In2": {"Vzz_1e21_V_per_m2": -1.98, "asymmetry": 0.51, "Vzz_axis": "along c", "isotope": "115In", "quadrupole_coupling_size_MHz": 37.0, "highest_NQR_line_MHz": 6.04}, "Ge": {"Vzz_1e21_V_per_m2": -12.4, "asymmetry": 0.0, "isotope": "73Ge", "quadrupole_coupling_size_MHz": 58.6, "highest_NQR_line_MHz": 9.76}}}, "ground_state": {"method": "r²SCAN", "program": "dft", "energy_above_hull_meV_per_atom": 42, "magnetic_order": "none"}, "notes_on_the_results": {"notes": ["By Löwdin's projections, In1's p orbital along the axis of Vzz holds 0.70 electrons, and the two across it 0.80 each on average; In2's p orbital along the axis of Vzz holds 0.74 electrons, and the two across it 0.66 each on average. These counts move charge from anions to cations, so they compare only between sites with like neighbours, and to about 0.03 electron. In our tests an imbalance of under 0.2 electron followed the gradient poorly.", "At Ca and Ge, a coarser mesh of k-points may change the gradient by up to a quarter, or by 0.04 × 10²¹ V/m² where it is small."]}, "run_times": {"this_property": ["r²SCAN single point with electric field gradients (9 atoms, 2,178 k-points): 21 s on 16 vCPUs (AMD EPYC).", "r²SCAN single point with electric field gradients (9 atoms, 1,134 k-points): 35 s on 4 vCPUs (AMD EPYC).", "r²SCAN single point (9 atoms, 539 k-points): 35 s on 4 vCPUs (AMD EPYC).", "Together these used 10 vCPU-minutes."]}}